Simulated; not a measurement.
{"formula": "SrAuCrTe3", "space_group": "P2_1/m", "property": "Bader charges", "method": {"name": "r²SCAN+rVV10, with Bader's analysis of the density", "program": "our DFT code", "known_error": "In our tests on over 100 crystals, our DFT code's and VASP's mean charges of an element differed by 0.01 e in the median, and by about 0.3 e at most, in perchlorates, where our DFT code's match a calculation with all the electrons."}, "notes": ["Sites are numbered by element in the order of the structure's list, and are given only where an element's atoms differ by 0.05 e or more.", "A Bader charge is not an oxidation state: in a salt it's usually smaller, and in an alloy it also counts how the atoms share the space.", "Our own script averages the atoms' charges, and gives any maximum of the density on a bond between two like atoms of a non-metal or metalloid to those atoms.", "Electrons between the atoms, as in an electride, count as an atom's unless the density has a maximum there.", "The values leave out spin–orbit coupling.", "The remaining notes are on the crystal's structure and ground state.", "r²SCAN+rVV10 can give a metal moments that are too large, or that the real one lacks, and can choose the wrong order."], "caution": "The crystal's structure or ground state is in some doubt; see the notes after the results.", "structure": {"cell": {"a": 8.181, "b": 4.237, "c": 9.631, "beta": 101.91}, "sites": [["Sr", "2e", 0.1875, 0.25, 0.2715], ["Au", "2e", 0.0734, 0.25, 0.5857], ["Cr", "2e", 0.662, 0.25, 0.1511], ["Te", "2e", 0.1204, 0.25, 0.8788], ["Te", "2e", 0.5629, 0.25, 0.8607], ["Te", "2e", 0.7082, 0.25, 0.4509]], "relaxed_in": "r²SCAN+rVV10", "starting_structure": "a calculated one from the Open Quantum Materials Database"}, "values": {"mean_charges_e": {"Sr": 1.47, "Au": -0.36, "Cr": 1.05, "Te": -0.72}, "charges_of_unlike_sites_e": {"Te1": -0.78, "Te2": -0.87, "Te3": -0.51}, "mean_basin_volumes_Å3": {"Sr": 19.7, "Au": 22.4, "Cr": 12.7, "Te": 36.2}}, "ground_state": {"method": "r²SCAN+rVV10", "program": "our DFT code", "energy_above_hull_meV_per_atom": 85, "magnetic_order": "antiferromagnetic"}, "notes_on_the_results": {"notes": ["The remaining notes are on the crystal's structure and ground state.", "The ground state's bands, in r²SCAN+rVV10, touch or overlap only slightly, and that functional can close a real gap."]}, "run_times": {"this_property": ["Our DFT code, r²SCAN+rVV10 single point with Bader charges (24 atoms, 144 k-points, spin-polarised): 3.2 min on 16 vCPUs (AMD EPYC)."]}}